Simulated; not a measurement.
{"formula": "ZnS2", "space_group": "Pa-3", "property": "relaxed structure and ground state", "method": {"name": "OFR2", "program": "VASP 6.6.1", "in_general": "The crystal is relaxed with density functional theory in VASP, a plane-wave PAW code, using OFR2, a meta-GGA functional that takes the density's Laplacian in place of the orbitals' kinetic energy, with spin. DFT starts from a learned potential's guess (PET-MAD or PET-OMat) where that lies near the starting structure, and from the starting structure too where the guess goes far. A few collinear magnetic orders are tried wherever a moment survives, and the relaxation keeps the starting symmetry unless such an order lowers it. All this is at 0 K, for perfectly ordered crystals, without zero-point energy, spin–orbit coupling, a Hubbard U or long-range dispersion forces. VASP gives the energies, forces and stresses, and our own optimiser moves the atoms and the cell, with the stress corrected for the finite cutoff. In our tests 14 of 17 magnets with up to four atoms gave a result, for 4 to 38 core-hours each, and most larger ones hadn't after three hours on 16 CPUs. Its stress missed its energy's slope by enough to move the volumes of elemental H, Mn and Fe by 4 to 5%, and its forces on Zr were noisy by up to 0.08 eV/Å. Two elements that it doesn't take here converged in it to energies that seem too low by over 0.1 eV per atom, and a compound could do the same.", "caveats": ["In our tests this functional took one or more elements, which it isn't run on, to energies that seem too low by over 0.1 eV per atom. A compound could do the same."]}, "structure": {"cell": {"a": 5.911}, "sites": [["Zn", "4a", 0, 0, 0], ["S", "8c", 0.3983, 0.3983, 0.3983]], "relaxed_in": "OFR2", "starting_structure": "a calculated one from the Materials Project", "before_relaxation": {"space_group": "Pa-3", "cell": {"a": 5.945}, "sites": [["Zn", "4a", 0, 0, 0], ["S", "8c", 0.3998, 0.3998, 0.3998]]}}, "values": {"volume_Å3_per_atom": 17.21, "density_g_per_cm3": 4.16, "formation_energy_eV_per_atom": -0.467, "band_gap_eV": 1.53, "least_direct_gap_eV": 1.71, "magnetic_order": "none"}, "notes_on_the_results": {"notes": ["Relaxed ZnS₂: space group Pa-3, 12 atoms in the primitive cell, 17.21 Å³ per atom, 4.16 g/cm³", "Neighbours: Zn has 6 S at 2.50 Å [ZnS₆ octahedron, angles 87 to 93°]. S has 1 S at 2.08 Å and 3 Zn at 2.50 Å.", "Formation energy: −0.467 eV per atom, from hcp Zn (space group P6_3/mmc) and orthorhombic S₈ (space group Fddd).", "Magnetism: no moments survive from a start with parallel spins.", "Band gap (OFR2): 1.53 eV, indirect, from Γ to a point near k = (0.23, 0.23, 0.23). The least direct gap is 1.71 eV, at Γ. Here k is in the reciprocal axes of the conventional cell."]}, "run_times": {"this_calculation": ["VASP, OFR2 single point, 2 runs (12 atoms): 71 s (5×5×5 k-mesh) and 73 s (3×3×3 k-mesh, spin-polarised, light settings) on 4 vCPUs (AMD EPYC).", "The learned potential PET-OMat, finite-difference Hessian to precondition DFT's relaxation (12 atoms): 11 s on 4 vCPUs (AMD EPYC).", "VASP, OFR2 relaxation (12 atoms, 3×3×3 k-mesh, 3 steps): 1.8 min on 4 vCPUs (AMD EPYC).", "VASP, OFR2 single point with band energies (12 atoms, 54 k-points, bands at 41 k-points): 2.6 min on 4 vCPUs (AMD EPYC).", "Together these used 28 vCPU-minutes."]}}